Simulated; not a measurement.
{"formula": "Ag2TiF7", "space_group": "C2/c", "property": "magnetic ordering temperature, exchange couplings and magnons", "method": {"name": "r²SCAN fit to collinear orders' energies, with a classical Monte Carlo", "program": "The DFT code and UppASD 6.0.2", "known_error": "Our tests had too few crystals with such spins to give its error."}, "notes": ["These values belong to the calculated collinear order, which may well not be the real one, and another order would have others.", "The Curie–Weiss temperature is much rougher than an ordering temperature, and can have the wrong sign where couplings compete.", "A coupling's neighbours are the number of such pairs that an atom of its first site has, on average.", "With the same couplings, quantum spins S would have mean-field and Curie–Weiss temperatures (S + 1)/S times as large as these classical ones.", "The remaining notes are on the crystal's structure and ground state.", "r²SCAN can choose the wrong magnetic order, or give one to a crystal that really has none."], "caution": "Some of these results are doubtful; see the notes after them.", "structure": {"cell": {"a": 11.533, "b": 6.445, "c": 9.754, "beta": 134.93}, "sites": [["Ag", "8f", 0.1551, 0.1816, 0.2146], ["Ti", "4e", 0, 0.6255, 0.25], ["F", "4e", 0, 0.2785, 0.25], ["F", "8f", 0.1224, 0.4496, 1.0074], ["F", "8f", 0.0481, 0.1473, 0.672], ["F", "8f", 0.2034, 0.467, 0.8342]], "relaxed_in": "r²SCAN", "starting_structure": "a calculated one from the Alexandria database"}, "values": {"neel_temperature_K": 14, "mean_field_temperature_K": 308, "curie_weiss_temperature_K": 306, "model_keeps_the_order": true, "magnon_bandwidth_meV": 637, "fastest_magnon_speed_km_per_s": 2.9, "mean_spins_with_what_they_induce_μB": {"Ag": 0.5}, "chief_couplings": [{"pair": "Ag–Ag", "distance_Å": 3.68, "neighbours": 2, "spins": "parallel", "J_meV": 1.3}, {"pair": "Ag–Ag", "distance_Å": 3.83, "neighbours": 1, "spins": "opposed", "J_meV": 2.4}, {"pair": "Ag–Ag", "distance_Å": 4.1, "neighbours": 1, "spins": "parallel", "J_meV": 76.8}, {"pair": "Ag–Ag", "distance_Å": 4.25, "neighbours": 2, "spins": "opposed", "J_meV": 1.1}, {"pair": "Ag–Ag", "distance_Å": 4.4, "neighbours": 1, "spins": "opposed", "J_meV": -2.5}, {"pair": "Ag–Ag", "distance_Å": 5.1, "neighbours": 1, "spins": "opposed", "J_meV": 0.05}, {"pair": "Ag–Ag", "distance_Å": 5.41, "neighbours": 2, "spins": "opposed", "J_meV": -1.3}]}, "ground_state": {"method": "r²SCAN", "program": "dft", "energy_above_hull_meV_per_atom": 33, "magnetic_order": "antiferromagnetic", "kind_of_order_is_decided_in_this_method": false}, "notes_on_the_results": {"notes": ["Those differ slightly, which adds to the error of any difference between the runs, and can by itself fail a check.", "The couplings are from the energies of collinear orders, with the relaxed crystal held. 13 runs were made, in cells of up to 40 atoms, of which 3 are left out, for moments that changed their sizes or directions. The k-meshes have 36 to 72 points.", "They are fitted to E = −Σ J e·e over pairs of unit vectors, so a positive J favours parallel spins. There are 7 couplings, out to 5.4 Å, which take in those of longer bonds. They have as many terms as there are energies, so nothing tests the fit. Divalent silver is like divalent copper, for which KCuF₃ came out over four times too warm, and it has hardly been tested here.", "All of one atom's couplings add up to: Ag +79.7 meV. In such a sum each counts as positive where it favours this order. In the model, parallel spins lie 0.26 meV per spin above this order, with the structure held.", "This order isn't quite stable in the model, but cooling it in UppASD finds nothing that is lower by a thousandth of its energy.", "In one direction its order has next to no stiffness, since its layers or chains are hardly coupled or since couplings cancel, and a lone layer or chain of such spins never quite orders. So the Monte Carlo's figure is only an estimate: the temperature at which the order spreads across the finite sample that was simulated, or across one of its layers. Whether and where the real crystal orders would depend on its anisotropy and on quantum fluctuations, which are left out.", "The magnons are from linear spin-wave theory without anisotropy. The long waves' speed in the slowest direction couldn't be settled. The highest magnons lie above this calculation's gap of about 0.55 eV, though the theory assumes that they lie far below the electrons' own excitations. So their bandwidth may be far too high.", "The remaining notes are on the crystal's structure and ground state.", "The crystal's relaxation moved far from the starting structure.", "The magnetic order is undecided, since the lowest states are too close to rank with confidence.", "The gap depends on the order: in r²SCAN and on the same k-points, another state, with a net moment of 1.0 μB per formula unit, has a gap that is 0.11 eV narrower.", "Without a U, the gap in r²SCAN of a compound with moments on an open d shell can be several times too narrow."]}, "run_times": {"this_property": ["r²SCAN single point, 9 runs (spin-polarised): from 10 s (20 atoms, 72 k-points) to 45 s (40 atoms, 48 k-points) on 16 vCPUs (AMD EPYC), summing to 3.6 min.", "r²SCAN single point, 7 runs (spin-polarised): from 34 s (20 atoms, 72 k-points) to 90 s (40 atoms, 48 k-points) on 16 vCPUs (AMD EPYC), summing to 6.4 min.", "UppASD, classical Heisenberg Monte Carlo temperature scan with the model's ground state and spin waves (4 spins and 20 couplings per cell, supercells of some thousands of spins): 27 s on 16 vCPUs (Intel Xeon).", "Together these used 2.8 vCPU-hours."]}}